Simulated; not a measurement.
{"formula": "Sr2ScPt3As4", "space_group": "P-4m2", "property": "Bader charges", "method": {"name": "r²SCAN, with Bader's analysis of the density", "program": "our DFT code", "known_error": "In our tests on over 100 crystals, our DFT code's and VASP's mean charges of an element differed by 0.01 e in the median, and by about 0.3 e at most, in perchlorates, where our DFT code's match a calculation with all the electrons."}, "notes": ["Sites are numbered by element in the order of the structure's list, and are given only where an element's atoms differ by 0.05 e or more.", "A Bader charge is not an oxidation state: in a salt it's usually smaller, and in an alloy it also counts how the atoms share the space.", "Our own script averages the atoms' charges, and gives any maximum of the density on a bond between two like atoms of a non-metal or metalloid to those atoms.", "Electrons between the atoms, as in an electride, count as an atom's unless the density has a maximum there.", "The values leave out spin–orbit coupling."], "structure": {"cell": {"a": 4.447, "c": 10.515}, "sites": [["Sr", "2g", 0, 0.5, 0.2669], ["Sc", "1a", 0, 0, 0], ["Pt", "1b", 0.5, 0.5, 0], ["Pt", "2g", 0, 0.5, 0.6106], ["As", "1c", 0.5, 0.5, 0.5], ["As", "1d", 0, 0, 0.5], ["As", "2g", 0, 0.5, 0.8575]], "relaxed_in": "r²SCAN", "starting_structure": "a calculated one from the Alexandria database"}, "values": {"mean_charges_e": {"Sr": 1.44, "Sc": 1.57, "Pt": -0.87, "As": -0.46}, "charges_of_unlike_sites_e": {"Pt1": -1.02, "Pt2": -0.8, "As1": 0.0, "As2": 0.0, "As3": -0.92}, "mean_basin_volumes_Å3": {"Sr": 18.4, "Sc": 11.9, "Pt": 24.3, "As": 21.6}}, "ground_state": {"method": "r²SCAN", "program": "our DFT code", "energy_above_hull_meV_per_atom": 104, "magnetic_order": "none"}, "run_times": {"this_property": ["Our DFT code, r²SCAN single point with Bader charges (10 atoms, 432 k-points): 60 s on 4 vCPUs (Intel Xeon)."]}}